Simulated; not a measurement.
{"title": "CH₃* + H* → CH₄(g), at two bonded surface atoms (Ga–CH₃ and As–H) on GaAs(110), strained by −1.5% in its plane", "sort": "recombinative desorption", "process": "epitaxy on GaAs from the vapour, or its doping, pretreatment or contamination", "equation": "CH₃* + H* → CH₄(g)", "surface": "GaAs(110), strained by −1.5% in its plane: unreconstructed, and the face of cleavage rather than the usual one of growth. It is clean but for the reacting site. The site is two bonded surface atoms (Ga and As), of which the first bears CH₃ and the second H. In the equation, * marks a group on the surface.", "series": [{"series": "recombinative desorption, as the strain changes (reaction: CH₃* + H* → CH₄(g); crystal: GaAs; face: (110); cover of the other sites: none; at two bonded surface atoms (Ga–CH₃ and As–H))", "what_changes": "the strain", "here": "strained by −1.5% in its plane"}, {"series": "recombinative desorption, as the reaction changes (crystal: GaAs; face: (110); cover of the other sites: none; site: two bonded surface atoms; strain: strained by −1.5% in its plane)", "what_changes": "the reaction", "here": "CH₃* + H* → CH₄(g), at two bonded surface atoms (Ga–CH₃ and As–H)"}], "method": {"slab": "The slab has 5 atomic layers, and was built, before its strain, at the bulk's r²SCAN+rVV10 lattice constants. Its lowest layer is held, as is the underside's ending of H. The top's reconstruction and cover were chosen, and weren't tested against others. For this record DFT relaxed all but the 24 held atoms of the slab's 77 (Ga₃₀As₃₀CH₁₆), in a periodic cell of 11.80 by 11.13 Å at 90° (1.31 nm²) that is 25 Å high.", "dft": "Plane-wave PAW DFT in our DFT code, with a cutoff of 510 eV (around which the plane waves fade out), a 2×2 mesh of k-points shifted from Γ by 0.5 and 0.5 of a step, Gaussian smearing of 0.02 eV and a dipole correction. Each gas is one molecule in a box, at the same cutoff. Structures were converged on r²SCAN+rVV10's own forces, to 0.03 eV/Å unless a doubt says otherwise, by our optimiser, in which a learned potential only chooses the next point. Each energy is then a single point with a search for lower electronic states, magnetic ones included. The values in HSE06-D3(BJ), rev-vdW-DF2, RPBE and ωB97M-V are such single points on r²SCAN+rVV10's structures, and not those methods' own minima or saddles. RPBE has no dispersion term, so can put a state that dispersion binds, as it does a large adsorbed molecule, far too high.", "search": "Paths were searched with the potential PET-MAD (PET-MAD-S 1.6, learned from r²SCAN without spin), with D3(BJ) added. From 1 choice of reacting atoms it relaxed 95 poses with the bonds half made, tried to climb from 1 of them to saddles, and drove the bonds from 10 other starts, and found 7 paths, repeats included. One of the lowest paths was then tried in DFT. Each saddle has a negative curvature in DFT, and was followed down on both sides. A lower path, or another reaction altogether, may exist.", "zero_point_terms": "They are harmonic, from the vibrations of 11 atoms at and around the reacting bonds, with all the others held. Each is for r²SCAN+rVV10's own states, and needn't suit a method whose value is between others.", "warnings": "The optimiser's points go through the program's interface for dynamics, which can warn of a trajectory's energy whenever the search jumps to an unrelated structure. A real change of electronic state at a given structure shows against its single point, and is then listed as a doubt."}, "known_errors": ["This sort of step missed our check against measurements. Against 6 measured barriers to the desorption of H₂ from Si, Ge and diamond, and of HCl and HBr from Ge, with zero-point terms added and the lowest of our mechanisms for each, r²SCAN+rVV10 was off by 0.33 eV on average (15% of their mean size), and too high in 4. On the same structures the error was 0.34 eV (15%) in HSE06-D3(BJ), 0.43 eV (19%) in rev-vdW-DF2, 0.49 eV (21%) in RPBE. Of 8 differences over 0.3 eV between those cases, r²SCAN+rVV10 had the right sign in 8, and was off by 0.63 eV (39%) on average. Most of the references rest on desorption peaks with an assumed prefactor, and are uncertain by about 15%. The largest misses, on diamond, are each for one mechanism. ", "In 94 random steps of this kind, a second search with two to four times the tries found a path more than 0.1 eV lower, or one with no barrier, in 6, where barriers averaged 1.0 eV. Six slower ones hadn't ended, and neither search can find a mechanism that wasn't among its routes.", "On our structures, mostly of non-metals, VASP's single points repeated 133 of r²SCAN+rVV10's barriers to 0.008 eV on average (1% of their mean size), and 159 reaction energies to 0.012 eV (1%). A finer k-mesh moved such values by under 0.01 eV on average (under 1%), and by 0.17 eV at most.", "Energies are electronic ones, extrapolated to no smearing, with no zero-point, thermal or entropy terms and no spin–orbit coupling. They hold for this slab and coverage, and the slab's size wasn't varied for this case."], "doubts": ["Some of these results are doubtful; see the notes after them."], "reacting_bonds": {"site_and_mechanism": "the two groups join and leave", "bonds_to_form": ["C74–H73"], "bonds_to_break": ["Ga8–C74", "As4–H73"]}, "outcome": "One saddle was found on the path.", "values": [{"quantity": "barrier", "definition": "The energy of the saddle less that of the surface before the step. The path itself starts 0.54 eV above the latter, and no barrier between those two was calculated.", "eV": {"r²SCAN+rVV10": 1.52, "HSE06-D3(BJ)": 1.59, "rev-vdW-DF2": 1.42, "RPBE": 1.46, "ωB97M-V": 1.78}, "agreement": "The slab's 4 methods with dispersion span 0.36 eV, or 24% of r²SCAN+rVV10's value.", "zero_point_term_to_add_eV": {"r²SCAN+rVV10": -0.07}}, {"quantity": "reverse barrier", "definition": "The energy of the saddle less that of the path's end.", "eV": {"r²SCAN+rVV10": 1.88, "HSE06-D3(BJ)": 1.94, "rev-vdW-DF2": 1.89, "RPBE": 2.05, "ωB97M-V": 2.12}, "agreement": "The slab's 4 methods with dispersion span 0.24 eV, or 13% of r²SCAN+rVV10's value.", "zero_point_term_to_add_eV": {"r²SCAN+rVV10": -0.13}}, {"quantity": "reaction energy", "definition": "The energy of the products apart less that of the surface before the step. It's negative where the step releases energy. The surface after is the lowest of 2 relaxed forms.", "eV": {"r²SCAN+rVV10": -0.18, "HSE06-D3(BJ)": -0.12, "rev-vdW-DF2": -0.33, "RPBE": -0.74, "ωB97M-V": -0.13}, "agreement": "The slab's 4 methods with dispersion agree on the sign, and span 0.21 eV, or 117% of r²SCAN+rVV10's value. RPBE, without dispersion, has the same sign as r²SCAN+rVV10.", "zero_point_term_to_add_eV": {"r²SCAN+rVV10": 0.03}}, {"quantity": "reaction energy before anything leaves", "definition": "The energy of the path's end less that of the surface before the step.", "eV": {"r²SCAN+rVV10": -0.36, "HSE06-D3(BJ)": -0.34, "rev-vdW-DF2": -0.46, "RPBE": -0.59, "ωB97M-V": -0.34}, "agreement": "The slab's 4 methods with dispersion agree on the sign, and span 0.12 eV, or 33% of r²SCAN+rVV10's value. RPBE, without dispersion, has the same sign as r²SCAN+rVV10.", "zero_point_term_to_add_eV": {"r²SCAN+rVV10": 0.06}}, {"quantity": "desorption energy of what leaves", "definition": "The energy of the products apart less that of the path's end. It includes the surface's relaxation afterwards, and no barrier to it was searched for.", "eV": {"r²SCAN+rVV10": 0.18, "HSE06-D3(BJ)": 0.22, "rev-vdW-DF2": 0.13, "RPBE": -0.15, "ωB97M-V": 0.21}, "agreement": "The slab's 4 methods with dispersion agree on the sign, and span 0.09 eV, or 50% of r²SCAN+rVV10's value. RPBE, without dispersion, has the opposite sign to r²SCAN+rVV10.", "zero_point_term_to_add_eV": {"r²SCAN+rVV10": -0.03}}], "rate_constants": {"about": "log₁₀ of rates in s⁻¹ over one saddle at one site, by harmonic transition-state theory. Each takes its method's energies, and r²SCAN+rVV10's quantum vibrations of the atoms that the zero-point terms cover, with those under 50 cm⁻¹ raised to that. The spread is that of the methods with dispersion. It isn't the whole error, since tunnelling, other paths, anharmonic motion and the other atoms' entropy are left out. None is given where a barrier is too low for the theory, or from a molecule that the method binds by under 3kT. They haven't been checked against measurements, and aren't rates of growth or etching.", "tables": [{"of": "From the surface before the step over the saddle.", "rates": [{"celsius": 400, "log10_per_second": {"r²SCAN+rVV10": 2.0, "HSE06-D3(BJ)": 1.4, "rev-vdW-DF2": 2.7, "RPBE": 2.4, "ωB97M-V": 0.0}, "spread_in_decades": 2.7}, {"celsius": 550, "log10_per_second": {"r²SCAN+rVV10": 4.0, "HSE06-D3(BJ)": 3.5, "rev-vdW-DF2": 4.6, "RPBE": 4.4, "ωB97M-V": 2.4}, "spread_in_decades": 2.2}, {"celsius": 700, "log10_per_second": {"r²SCAN+rVV10": 5.4, "HSE06-D3(BJ)": 5.0, "rev-vdW-DF2": 5.9, "RPBE": 5.7, "ωB97M-V": 4.0}, "spread_in_decades": 1.9}]}, {"of": "Backwards from the path's end over the saddle. The molecule can desorb instead, so this doesn't rank gases by how readily they react.", "rates": [{"celsius": 400, "log10_per_second": {"r²SCAN+rVV10": null, "HSE06-D3(BJ)": -2.7, "rev-vdW-DF2": null, "RPBE": null, "ωB97M-V": -4.1}}]}]}, "states": {"about": "All of these are r²SCAN+rVV10's, unless a key names another method. An atom's number is its place in the cell, and a bonded neighbour is any atom within about 1.3 times the sum of the covalent radii, which at a saddle can be a mere contact. Energies count from the surface before the step, with any arriving gas far away. An imaginary wavenumber is from DFT's curvature along a direction that the optimiser's model gave, so its size is a lower limit. Stiff vibrations are the harmonic ones above 1300 cm⁻¹, of the atoms around the reacting bonds alone. A slab's gap and edges are those of the whole thin slab at its k-points, surface states and underside included, so they aren't the material's own. Those points omit Γ, so they can overstate even the slab's gap, and serve only to compare states. Where a molecule has no bound empty level, its LUMO is a state of its box. The dipole is the whole cell's, and is positive where its positive end is on top.", "in_order": [{"state": "the surface before the step", "is": "a minimum", "energy_eV": 0.0, "lengths_Å": {"C74–H73": 4.07, "Ga8–C74": 1.97, "As4–H73": 1.51}, "stiff_vibrations_per_cm": [1444, 1447, 2183, 3027, 3112, 3124], "bonded_neighbours_Å": {"As4": "H73 1.51, Ga7 2.41, Ga16 2.45, Ga8 2.53", "Ga8": "C74 1.97, As5 2.43, As20 2.47, As4 2.53", "H73": "As4 1.51", "C74": "H75 1.09, H77 1.09, H76 1.09, Ga8 1.97"}, "bader_charges_e": {"As4": -0.3, "Ga8": 0.94, "H73": -0.21, "C74": -0.4}, "gap_eV": {"r²SCAN+rVV10": 1.77, "HSE06-D3(BJ)": 2.16}, "band_edges_from_the_vacuum_eV": {"r²SCAN+rVV10": {"highest_filled": -5.31, "lowest_empty": -3.54}, "HSE06-D3(BJ)": {"highest_filled": -5.5, "lowest_empty": -3.34}}, "dipole_e_Å": -0.02}, {"state": "the path's start", "is": "a minimum", "energy_eV": 0.54, "lengths_Å": {"C74–H73": 3.11, "Ga8–C74": 1.96, "As4–H73": 1.55}, "other_bonds_since_the_reactants": "Ga8–H73 formed"}, {"state": "the saddle", "is": "a saddle", "energy_eV": 1.52, "lengths_Å": {"C74–H73": 1.59, "Ga8–C74": 2.13, "As4–H73": 1.82}, "angles_deg": {"Ga8–C74–H73": 53, "As4–H73–C74": 166}, "imaginary_wavenumber_per_cm": 1111, "stiff_vibrations_per_cm": [1423, 1435, 1511, 2987, 3080, 3137], "bonded_neighbours_Å": {"As4": "H73 1.82, Ga7 2.40, Ga16 2.46, Ga8 2.74", "Ga8": "H73 1.71, C74 2.13, As5 2.39, As20 2.40, As4 2.74", "H73": "Ga8 1.71, As4 1.82", "C74": "H75 1.09, H77 1.09, H76 1.10, Ga8 2.13"}, "bader_charges_e": {"As4": -0.56, "Ga8": 0.87, "H73": 0.0, "C74": -0.4}, "gap_eV": {"r²SCAN+rVV10": 1.77, "HSE06-D3(BJ)": 2.15}, "dipole_e_Å": -0.01}, {"state": "the path's end", "is": "a minimum", "energy_eV": -0.36, "lengths_Å": {"C74–H73": 1.09, "Ga8–C74": 3.27, "As4–H73": 3.26}, "stiff_vibrations_per_cm": [1319, 1330, 1547, 1552, 3012, 3106, 3138, 3147], "bonded_neighbours_Å": {"As4": "Ga7 2.40, Ga8 2.40, Ga16 2.46", "Ga8": "As4 2.40, As5 2.40, As20 2.41", "H73": "C74 1.09", "C74": "H75 1.09, H77 1.09, H73 1.09, H76 1.09"}, "bader_charges_e": {"As4": -0.63, "Ga8": 0.7, "H73": -0.01, "C74": -0.01}, "gap_eV": {"r²SCAN+rVV10": 1.72, "HSE06-D3(BJ)": 2.1}, "dipole_e_Å": -0.03}, {"state": "the surface after the step", "is": "a minimum", "bonded_neighbours_Å": {"As4": "Ga7 2.40, Ga8 2.40, Ga16 2.47", "Ga8": "As5 2.40, As4 2.40, As20 2.40"}, "bader_charges_e": {"As4": -0.63, "Ga8": 0.68}, "gap_eV": {"r²SCAN+rVV10": 1.71, "HSE06-D3(BJ)": 2.09}, "band_edges_from_the_vacuum_eV": {"r²SCAN+rVV10": {"highest_filled": -5.44, "lowest_empty": -3.73}, "HSE06-D3(BJ)": {"highest_filled": -5.61, "lowest_empty": -3.52}}, "dipole_e_Å": -0.1}, {"state": "the leaving gas", "is": "a molecule of CH₄", "lengths_Å": {"C74–H73": 1.09}, "bonded_neighbours_Å": {"H73": "C74 1.09", "C74": "H77 1.09, H75 1.09, H76 1.09, H73 1.09"}, "bader_charges_e": {"H73": 0.0, "C74": 0.02}, "homo_lumo_gap_eV": {"r²SCAN+rVV10": 9.74, "HSE06-D3(BJ)": 10.18}}]}, "structures": {"about": "Positions in Å of the reacting groups and the atoms that hold them, with the vacuum along +z. The slab is periodic in its plane, so two bonded atoms may be printed a cell apart. The minima and saddles are r²SCAN+rVV10's.", "the path's start": "As4 1.92 3.92 15.49; As5 5.89 3.86 15.59; Ga7 -0.12 5.06 14.89; Ga8 4.34 5.69 15.47; Ga16 1.92 2.69 13.35; As20 3.98 6.87 13.35; H73 2.65 5.03 14.70; C74 3.83 6.54 17.15; H75 3.79 5.77 17.93; H76 4.57 7.29 17.43; H77 2.85 7.02 17.07", "the saddle": "As4 1.91 3.82 15.61; As5 5.91 3.82 15.59; Ga7 -0.04 5.04 14.93; Ga8 4.13 5.36 15.15; Ga16 2.00 2.78 13.38; As20 3.92 6.86 13.29; H73 2.78 5.30 16.20; C74 3.68 6.36 16.97; H75 3.90 5.73 17.83; H76 4.47 7.12 16.86; H77 2.74 6.90 17.12", "the path's end": "As4 1.96 3.87 15.58; As5 5.90 3.88 15.59; Ga7 0.00 5.08 14.91; Ga8 3.93 5.09 14.94; Ga16 1.96 2.73 13.40; As20 3.93 6.87 13.32; H73 2.88 6.35 17.49; C74 3.86 6.71 17.77; H75 4.40 5.94 18.32; H76 4.44 7.01 16.89; H77 3.74 7.60 18.40"}, "notes_on_the_results": {"doubts": ["The path's start lies 0.54 eV above the surface before the step. No path up to it was converged, so a higher saddle may lie there."]}, "run_times": ["relaxations with the learned potential PET-MAD and D3(BJ) (77 atoms): 25 s on 8 vCPUs (AMD EPYC).", "search for the step's paths with the learned potential PET-MAD and D3(BJ) (77 atoms): 1,493 s on 16 vCPUs (AMD EPYC).", "r²SCAN+rVV10 relaxation in our DFT code, with the learned potential PET-MAD choosing the steps, 3 runs (72 to 77 atoms): 82 to 135 s each on 16 vCPUs (AMD EPYC, Intel Xeon).", "r²SCAN+rVV10 single point in our DFT code, with a search for lower electronic states, 7 runs (72 to 77 atoms): 126 to 415 s each on 16 vCPUs (AMD EPYC, AMD EPYC 9755, Intel Xeon).", "r²SCAN+rVV10 search for saddles and their ends in our DFT code, with the learned potential PET-MAD choosing the steps (77 atoms): 812 s on 16 vCPUs (Intel Xeon).", "r²SCAN+rVV10 relaxation of a molecule in our DFT code, with the learned potential PET-MAD choosing the steps (5 atoms): 24 s on 8 vCPUs (AMD EPYC).", "r²SCAN+rVV10 single point of a molecule in our DFT code, with a search for lower electronic states (5 atoms): 30 s on 8 vCPUs (AMD EPYC 9755).", "rev-vdW-DF2 single point of a molecule in our DFT code, with a search for lower electronic states (5 atoms): 16 s on 8 vCPUs (AMD EPYC).", "RPBE single point of a molecule in our DFT code, with a search for lower electronic states (5 atoms): 6 s on 8 vCPUs (AMD EPYC).", "HSE06-D3(BJ) single point of a molecule in our DFT code, with a search for lower electronic states (5 atoms): 18 s on 8 vCPUs (AMD EPYC).", "ωB97M-V single point of a molecule in our DFT code, with a search for lower electronic states (5 atoms): 42 s on 8 vCPUs (AMD EPYC).", "rev-vdW-DF2 single point in our DFT code, with a search for lower electronic states (77 atoms): 139 s on 16 vCPUs (AMD EPYC 9755).", "RPBE single point in our DFT code, with a search for lower electronic states (77 atoms): 114 s on 16 vCPUs (Intel Xeon).", "HSE06-D3(BJ) single point in our DFT code, with a search for lower electronic states (77 atoms): 679 s on 16 vCPUs (AMD EPYC).", "ωB97M-V single point in our DFT code, with a search for lower electronic states (77 atoms): 4,384 s on 16 vCPUs (Intel Xeon).", "rev-vdW-DF2 single points on 3 structures in our DFT code, with a search for lower electronic states (77 atoms): 374 s on 16 vCPUs (Intel Xeon 6975P-C).", "RPBE single points on 3 structures in our DFT code, with a search for lower electronic states (77 atoms): 329 s on 16 vCPUs (AMD EPYC 9755).", "HSE06-D3(BJ) single points on 3 structures in our DFT code, with a search for lower electronic states (77 atoms): 2,560 s on 16 vCPUs (AMD EPYC).", "ωB97M-V single points on 3 structures in our DFT code, with a search for lower electronic states (77 atoms): 13,145 s on 16 vCPUs (Intel Xeon).", "r²SCAN+rVV10 force constants by finite differences in our DFT code, 4 runs (72 to 77 atoms): 488 to 3,254 s each on 16 vCPUs (AMD EPYC, AMD EPYC 9755, Intel Xeon Platinum 8259CL).", "r²SCAN+rVV10 force constants by finite differences in our DFT code (5 atoms): 55 s on 8 vCPUs (AMD EPYC)."]}